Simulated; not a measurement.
{"material": "Ccce AuSn₄(001) on P4₂/mnm TaO₂(110)", "family": "joints between two conductors", "design": {"substrate": "TaO2", "film": "AuSn4", "fit": 1}, "method": "One abrupt interface between two stoichiometric slabs in vacuum, at 0 K, with the film strained to the substrate. Indices are on the axes of each space group's standard setting. Each crystal was relaxed beforehand in r²SCAN+rVV10 in VASP. The learned potential PET-MAD ranked its faces and endings, and with D3 chose the arrangement, and but for magnetic metals and some other magnets set the film's thinning and inner displacements and each slab's far face, which DFT holds as they are. r²SCAN+rVV10 in our DFT code (PAW, 480 eV, dipole correction) relaxed up to 6 Å on each side of the interface, and the same atoms of each slab alone, for up to three pairs of endings. The values are those of the pair with the highest work of separation less the cost of its two cuts, which is the potential's less what the bare slabs gain in DFT.", "check_against_measurements": {"summary": "The works were compared with published values for 30 pairs. The 6 pairs of solid elements, whose values rest on estimated surface energies, were 0.27 J/m² off (root mean square), but the 24 of a metal on a carbide, nitride or boride, mostly measured as liquid drops and then raised by 28% (the median by which the solid metals' calculated surface energies exceed their liquids' measured surface tensions), were 1.3 J/m² too high on average, and their differences hardly beat predicting none (1.15 against 1.26 J/m²). The work functions of 41 faces, nearly all of elements, were 0.31 eV off, and 0.11 eV too low on average. Works between other compounds, and the distance, are unchecked. About a fifth of the library was added after this comparison: most of its magnets, ordered alloys and semimetals, every crystal of over 24 atoms, and those with Pr, Nd or a noble gas.", "properties": {"work of separation": {"bar": "missed, with an error in a change of 1.18 J/m², against a bar of 0.45 and 1.44 for predicting no change", "least_change_taken_as_resolved": "1.45 J/m²"}, "contact potential": {"bar": "missed, with an error in a change of 0.41 eV, against a bar of 0.30 and 0.82 for predicting no change", "least_change_taken_as_resolved": "0.45 eV"}}}, "warnings": ["Nothing tests how far the two crystals would react in time, or whether this interface could be grown. Other faces, endings or oxygen contents can give very different values."], "substrate": {"formula": "TaO2", "space_group": "P4_2/mnm", "lattice_lengths_A": [4.948, 4.948, 2.853], "face": "(110)", "cells_in_the_ending": 1, "outer_planes_before_relaxing": "O, Ta₂O₂ at 1.5 Å", "on_the_relaxed_bare_face": "each element's outermost atom lies at a depth of 0.0 Å for O and 1.2 Å for Ta", "bare_work_function_eV": 3.68}, "film": {"formula": "AuSn4", "space_group": "Ccce", "lattice_lengths_A": [6.533, 11.803, 6.516], "face": "(001)", "cells_in_the_ending": 1, "outer_planes_before_relaxing": "Sn₂, Au at 1.1 Å, Sn₂ at 2.2 Å", "on_the_relaxed_bare_face": "each element's outermost atom lies at a depth of 0.0 Å for Sn and 1.2 Å for Au", "note": "The lattice lengths are the unstrained crystal's, and the bare levels the strained film's.", "bare_work_function_eV": 4.31}, "fit": "2 cells of AuSn₄(001) on 4 of TaO₂(110), with [1-10] along [1-10], in 79.9 Å² and 136 atoms; the film is strained by +4.5% and −0.9% in the plane and −1.8% along its normal", "values": {"work_of_separation_J_per_m2": 1.02, "shortest_distance_across_A": 2.22, "contact_potential_eV": 0.63}, "standard_errors": {}, "definitions": {"work_of_separation_J_per_m2": "The energy to part the interface into two relaxed slabs, with the film still strained.", "shortest_distance_across_A": "The shortest distance between an atom of the substrate and one of the film.", "contact_potential_eV": "The film's work function less the substrate's, on the bare faces that join."}, "search": ["the learned potential PET-MAD, with D3's dispersion, relaxed 32 placings, and has a work of separation of 0.91 J/m² for this one", "TaO₂ ends, before relaxing and in one cell of its face, in O, Ta₂O₂ at 1.5 Å", "AuSn₄ ends, before relaxing and in one cell of its face, in Sn₂, Au at 1.1 Å, Sn₂ at 2.2 Å"], "other_endings": [], "bonding": "shortest distance across 2.22 Å (Sn–O, the film's atom first); contacts within 1.17 times their covalent radii and 0.7 Å of both atoms' shortest: Sn–O 2.5 per nm² at 2.22 Å, Sn–Ta 5.0 per nm² at 2.91–3.24 Å", "structure": {"cell_A": [[0.0, 6.998, 0.0], [-11.414, 0.0, 0.0], [0.0, 0.0, 40.32]], "symbols": "O Ta Ta O O O O Ta Ta O O O O Ta Ta O O O O Ta Ta O O O O Ta Ta O O O O Ta Ta O O O O Ta Ta O O O O Ta Ta O O O O Ta Ta O O O O Ta Ta O O O O Ta Ta O O O O Ta Ta O O O O Ta Ta O O O O Ta Ta O O O O Ta Ta O O O O Ta Ta O O O Sn Sn Au Sn Sn Sn Sn Au Sn Sn Sn Sn Au Sn Sn Sn Sn Au Sn Sn Sn Sn Au Sn Sn Sn Sn Au Sn Sn Sn Sn Au Sn Sn Sn Sn Au Sn Sn", "substrate_atoms": 96, "positions_from_the_learned_potential_A": [[-8.56, 0.0, 7.07], [-8.55, 3.49, 8.65], [-7.13, 6.99, 8.33], [-7.13, 2.08, 8.21], [-7.13, 4.9, 8.19], [-8.56, 6.99, 9.82], [-8.56, 3.5, 10.49], [-8.56, 7.0, 11.96], [-7.13, 3.5, 12.04], [-7.13, 5.49, 11.9], [-7.14, 1.5, 11.9], [-8.56, 3.5, 13.48], [-8.56, 0.0, 13.98], [-8.49, 3.5, 15.51], [-7.02, 7.0, 15.5], [-7.18, 1.95, 15.42], [-7.18, 5.04, 15.42], [-8.57, 6.99, 16.92], [-8.8, 3.51, 17.49], [-8.49, 6.99, 18.91], [-7.16, 3.49, 18.59], [-7.15, 5.46, 18.62], [-7.16, 1.53, 18.6], [-8.44, 3.5, 20.12], [-5.7, 0.0, 7.07], [-5.7, 3.49, 8.65], [-4.27, 6.99, 8.33], [-4.27, 2.08, 8.21], [-4.27, 4.9, 8.19], [-5.7, 6.99, 9.82], [-5.71, 3.5, 10.49], [-5.71, 7.0, 11.96], [-4.28, 3.5, 12.04], [-4.28, 5.49, 11.9], [-4.28, 1.5, 11.9], [-5.71, 3.5, 13.48], [-5.71, 0.0, 13.98], [-5.8, 3.5, 15.51], [-4.33, 7.0, 15.48], [-4.31, 2.04, 15.44], [-4.31, 4.96, 15.44], [-5.66, 6.99, 17.04], [-5.5, 3.5, 17.5], [-5.83, 7.0, 18.99], [-4.3, 3.5, 19.13], [-4.29, 5.61, 19.22], [-4.3, 1.39, 19.22], [-5.89, 3.5, 20.15], [-2.85, 0.0, 7.07], [-2.84, 3.49, 8.65], [-1.42, 6.99, 8.33], [-1.42, 2.08, 8.21], [-1.42, 4.9, 8.19], [-2.85, 6.99, 9.82], [-2.85, 3.5, 10.49], [-2.85, 7.0, 11.96], [-1.42, 3.5, 12.04], [-1.43, 5.49, 11.9], [-1.43, 1.5, 11.9], [-2.85, 3.5, 13.48], [-2.85, 0.0, 13.98], [-2.79, 3.5, 15.51], [-1.3, 0.0, 15.5], [-1.48, 1.95, 15.43], [-1.48, 5.05, 15.43], [-2.87, 0.0, 16.94], [-3.1, 3.51, 17.51], [-2.78, 0.0, 18.89], [-1.44, 3.51, 18.6], [-1.46, 5.47, 18.61], [-1.47, 1.54, 18.62], [-2.72, 3.51, 20.16], [-11.41, 0.0, 7.07], [-11.4, 3.49, 8.65], [-9.98, 6.99, 8.33], [-9.98, 2.08, 8.21], [-9.98, 4.9, 8.19], [-11.41, 6.99, 9.82], [-0.0, 3.5, 10.49], [-0.0, 7.0, 11.96], [-9.99, 3.5, 12.04], [-9.99, 5.49, 11.9], [-9.99, 1.5, 11.9], [0.0, 3.5, 13.48], [0.0, 0.0, 13.98], [-0.1, 3.5, 15.5], [-10.03, 7.0, 15.49], [-10.01, 2.04, 15.44], [-10.02, 4.96, 15.44], [-11.38, 0.01, 17.04], [-11.22, 3.49, 17.49], [-0.12, 0.0, 19.02], [-10.0, 3.5, 19.13], [-10.01, 5.59, 19.14], [-10.0, 1.41, 19.13], [-0.16, 3.5, 20.12], [-9.66, 2.05, 33.21], [-10.43, 5.05, 33.25], [-7.19, 1.79, 32.1], [-6.02, 4.31, 31.46], [-2.65, 2.78, 31.48], [-8.99, 2.52, 30.13], [-11.06, 4.55, 30.15], [-4.32, 3.53, 29.21], [-6.98, 3.74, 28.13], [-1.66, 3.33, 28.14], [-9.84, 1.99, 27.07], [-10.22, 5.08, 27.07], [-7.22, 1.7, 25.87], [-6.18, 4.29, 25.27], [-2.46, 2.76, 25.28], [-8.84, 2.48, 23.59], [-11.2, 4.57, 23.59], [-4.32, 3.53, 23.33], [-6.75, 4.16, 22.22], [-1.88, 2.88, 22.22], [-3.96, 5.55, 33.21], [-4.72, 1.55, 33.25], [-1.48, 5.29, 32.1], [-0.31, 0.81, 31.46], [-8.36, 6.27, 31.48], [-3.29, 6.02, 30.13], [-5.35, 1.05, 30.15], [-10.03, 0.03, 29.21], [-1.28, 0.25, 28.13], [-7.37, 6.83, 28.14], [-4.13, 5.49, 27.07], [-4.52, 1.58, 27.07], [-1.43, 5.36, 25.87], [-0.29, 0.78, 24.9], [-8.35, 6.27, 24.9], [-3.19, 6.02, 23.7], [-5.45, 1.04, 23.7], [-10.02, 0.02, 22.69], [-1.28, 0.1, 21.72], [-7.37, 6.95, 21.69]], "relaxed_positions_A": [[-8.56, 0.0, 7.07], [-8.55, 3.49, 8.65], [-7.13, 6.99, 8.33], [-7.13, 2.08, 8.21], [-7.13, 4.9, 8.19], [-8.56, 6.99, 9.82], [-8.56, 3.5, 10.49], [-8.56, 7.0, 11.96], [-7.13, 3.5, 12.04], [-7.13, 5.49, 11.9], [-7.14, 1.5, 11.9], [-8.56, 3.5, 13.48], [-8.56, 0.0, 13.98], [-8.49, 3.5, 15.56], [-7.04, 7.0, 15.47], [-7.18, 1.95, 15.35], [-7.18, 5.05, 15.35], [-8.54, 7.0, 16.94], [-8.85, 3.49, 17.52], [-8.51, 7.0, 18.89], [-7.18, 3.49, 18.49], [-7.13, 5.43, 18.67], [-7.13, 1.56, 18.7], [-8.41, 3.53, 20.16], [-5.7, 0.0, 7.07], [-5.7, 3.49, 8.65], [-4.27, 6.99, 8.33], [-4.27, 2.08, 8.21], [-4.27, 4.9, 8.19], [-5.7, 6.99, 9.82], [-5.71, 3.5, 10.49], [-5.71, 7.0, 11.96], [-4.28, 3.5, 12.04], [-4.28, 5.49, 11.9], [-4.28, 1.5, 11.9], [-5.71, 3.5, 13.48], [-5.71, 0.0, 13.98], [-5.82, 3.5, 15.57], [-4.34, 7.0, 15.47], [-4.3, 2.02, 15.46], [-4.3, 4.98, 15.46], [-5.72, 7.0, 17.05], [-5.46, 3.48, 17.54], [-5.85, 7.0, 18.99], [-4.3, 3.5, 19.2], [-4.29, 5.59, 19.26], [-4.29, 1.41, 19.26], [-5.9, 3.5, 20.17], [-2.85, 0.0, 7.07], [-2.84, 3.49, 8.65], [-1.42, 6.99, 8.33], [-1.42, 2.08, 8.21], [-1.42, 4.9, 8.19], [-2.85, 6.99, 9.82], [-2.85, 3.5, 10.49], [-2.85, 7.0, 11.96], [-1.42, 3.5, 12.04], [-1.43, 5.49, 11.9], [-1.43, 1.5, 11.9], [-2.85, 3.5, 13.48], [-2.85, 0.0, 13.98], [-2.78, 3.5, 15.57], [-1.32, 0.0, 15.48], [-1.48, 1.94, 15.36], [-1.49, 5.06, 15.35], [-2.85, -0.01, 16.95], [-3.14, 3.52, 17.54], [-2.78, 0.0, 18.86], [-1.43, 3.51, 18.49], [-1.47, 5.44, 18.71], [-1.47, 1.57, 18.67], [-2.7, 3.5, 20.17], [-11.41, 0.0, 7.07], [-11.4, 3.49, 8.65], [-9.98, 6.99, 8.33], [-9.98, 2.08, 8.21], [-9.98, 4.9, 8.19], [-11.41, 6.99, 9.82], [-0.0, 3.5, 10.49], [-0.0, 7.0, 11.96], [-9.99, 3.5, 12.04], [-9.99, 5.49, 11.9], [-9.99, 1.5, 11.9], [0.0, 3.5, 13.48], [0.0, 0.0, 13.98], [-0.12, 3.5, 15.56], [-10.06, 7.0, 15.49], [-10.01, 2.02, 15.46], [-10.0, 4.98, 15.46], [-11.43, -0.0, 17.05], [-11.17, 3.51, 17.52], [-0.13, 0.01, 19.03], [-10.01, 3.5, 19.21], [-10.01, 5.56, 19.09], [-10.0, 1.44, 19.09], [-0.19, 3.47, 20.16], [-9.66, 2.02, 33.28], [-10.43, 5.01, 33.31], [-7.18, 1.76, 32.17], [-6.02, 4.28, 31.52], [-2.65, 2.74, 31.55], [-8.99, 2.49, 30.2], [-11.06, 4.52, 30.22], [-4.32, 3.5, 29.28], [-6.98, 3.71, 28.2], [-1.66, 3.3, 28.21], [-9.84, 1.96, 27.14], [-10.22, 5.05, 27.14], [-7.18, 1.65, 25.88], [-6.14, 4.27, 25.29], [-2.5, 2.75, 25.3], [-8.85, 2.46, 23.71], [-11.19, 4.55, 23.73], [-4.32, 3.51, 23.34], [-6.82, 4.06, 22.11], [-1.8, 2.96, 22.13], [-3.95, 5.52, 33.28], [-4.72, 1.52, 33.31], [-1.48, 5.26, 32.17], [-0.31, 0.78, 31.52], [-8.36, 6.24, 31.55], [-3.29, 5.99, 30.2], [-5.35, 1.02, 30.22], [-10.03, 0.0, 29.28], [-1.27, 0.22, 28.2], [-7.36, 6.8, 28.21], [-4.13, 5.46, 27.14], [-4.51, 1.55, 27.14], [-1.46, 5.37, 25.88], [-0.24, 0.84, 24.97], [-8.4, 6.18, 24.98], [-3.16, 6.02, 23.68], [-5.49, 1.0, 23.66], [-10.02, 0.01, 22.73], [-1.26, 0.08, 21.72], [-7.4, 6.93, 21.68]], "largest_force_eV_per_A": 0.036}, "run_times": ["structure search with the learned potential PET-MAD and D3 (136 atoms): 245 s on 16 vCPUs (Intel Xeon).", "r²SCAN+rVV10 relaxation of a slab in our DFT code, 3 runs (40 to 136 atoms): 52 to 382 s each on 16 vCPUs (AMD EPYC).", "r²SCAN+rVV10 single point of a slab in our DFT code (136 atoms): 246 s on 60 vCPUs (Intel Xeon).", "r²SCAN+rVV10 single point of a slab in our DFT code, 2 runs (40 to 96 atoms): 101 to 178 s each on 16 vCPUs (Intel Xeon)."]}